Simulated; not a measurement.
{"material": "amorphous Sm₀.₈Nb₀.₂O₁.₇ on GaN", "family": "amorphous insulators on GaN and silicon carbide", "design": {"channel": "GaN", "host": "Sm", "guest": "Nb", "share": 0.2, "nitrogen": 0}, "what": "one periodic stack of partly crystallised Sm₀.₈Nb₀.₂O₁.₇ and GaN(0001), with two interfaces", "formula": "Ga120Nb7Sm29H18N120O70", "method": "Quenched from the melt with the learned potential PET-MAD, and partly relaxed in r²SCAN (our DFT code) with the channel's inner planes held. The barriers use this stack's line-up, HSE06 edges for the channel, and dielectric-dependent PBE0 edges for the vibrating glass. The channel is two mirrored halves, whose backs are capped with hydrogen and face each other across a gap.", "check_against_measurements": {"summary": "Barriers for holes were compared with 18 photoemission values from three groups, mostly of simple oxides on GaN. A change of insulator within one group's values was 0.63 eV off, against 1.03 eV for predicting no change, but among the metal oxides alone it was hardly better than predicting no change. Barriers for electrons failed the same check (1.6 eV off, no better than no change), and oxynitrides, the interface's own dipole and the other properties are unchecked.", "properties": {"barrier for holes": {"bar": "missed, with an error in a change of 0.63 eV, where 0.5 was allowed and predicting no change gives 1.03", "least_change_taken_as_resolved": "0.65 eV"}}, "failed": {"barrier for electrons": "an error in a change of 1.63 eV, against a bar of 0.50 and 1.60 for predicting no change"}}, "known_limit": "Against 12 measured cases on GaN and SiC, ten of this method's conduction edges were within about 0.8 eV, as often high as low. MgO's was about 3 eV too low, and that of an oxide of Al and Ti 1.5 eV too high. So a change in the barrier for electrons between insulators was no better than predicting none. Where our DFT code holds a lanthanide's 4f shell in the core, it uses pslibrary's PAW files with an added f projector. That projector was set by agreement with VASP, so a repeat in VASP isn't wholly independent.", "caveats": ["The learned potential treated Sm as Y. DFT has Sm with its 4f shell in the core, so the edges leave out any 4f levels.", "By our own rule, a cell is partly crystallised if its cations' strongest Bragg peak is over half a perfect crystal's. Glassy ones have 0.15 to 0.4 of it, and some lie between.", "The hybrid's gaps of these glasses can miss those of real films by about 2 eV either way. Silica's is 9.9 eV against a measured 8.9 (Afanas'ev and Stesmans, 2000), and MgO's barriers on GaN are 2.3 eV for holes and 0.1 for electrons, against a measured 1.2 and 2.8 (Supardan and colleagues, 2019)."], "quench_ps": 13.8, "partly_crystallised": true, "strongest_bragg_peak_of_the_cations": 0.633, "barriers_ev": {"electrons": 0.621, "holes": 1.534}, "r2scan_gap_at_one_k_point_ev": 2.431, "largest_force_left_ev_angstrom": 0.089, "structure_from_learned_potential": {"lattice_angstrom": [[9.567, 5.524, 0.0], [-9.567, 5.524, 0.0], [0.0, 0.0, 45.154]], "sites_fractional": [["Ga", 0.9956, 0.4914, 0.6203], ["Ga", 0.1699, 0.8352, 0.6232], ["Ga", 0.9996, 0.9929, 0.6213], ["Ga", 0.1674, 0.3355, 0.6218], ["Ga", 0.337, 0.6754, 0.6216], ["Ga", 0.337, 0.1764, 0.6226], ["Ga", 0.4949, 0.5052, 0.6208], ["Ga", 0.6711, 0.8337, 0.6221], ["Ga", 0.5041, 0.0092, 0.6228], ["Ga", 0.6666, 0.3394, 0.62], ["Ga", 0.8347, 0.6653, 0.6196], ["Ga", 0.8414, 0.1633, 0.6208], ["N", 0.1646, 0.6659, 0.6081], ["N", 0.3352, 0.0048, 0.6085], ["N", 0.1652, 0.1657, 0.6081], ["N", 0.3294, 0.5044, 0.6065], ["N", 0.507, 0.8418, 0.6081], ["N", 0.5, 0.3395, 0.6064], ["N", 0.6674, 0.6672, 0.6071], ["N", 0.8354, 0.9959, 0.6065], ["N", 0.6732, 0.1713, 0.6081], ["N", 0.8344, 0.5009, 0.6057], ["N", 0.0037, 0.831, 0.6067], ["N", 0.0017, 0.3305, 0.6059], ["Ga", 0.1664, 0.6668, 0.5646], ["Ga", 0.3335, 0.0006, 0.5648], ["Ga", 0.1666, 0.1666, 0.5646], ["Ga", 0.3323, 0.5004, 0.5638], ["Ga", 0.5013, 0.8348, 0.5645], ["Ga", 0.4996, 0.3339, 0.5637], ["Ga", 0.6665, 0.6667, 0.5639], ["Ga", 0.8335, 0.9991, 0.5637], ["Ga", 0.6676, 0.167, 0.5644], ["Ga", 0.8336, 0.5001, 0.5633], ["Ga", 0.0011, 0.8333, 0.5638], ["Ga", 0.0005, 0.3329, 0.5635], ["N", 0.0, 0.5, 0.5497], ["N", 0.1667, 0.8333, 0.5497], ["N", 0.0, 0.0, 0.5497], ["N", 0.1667, 0.3333, 0.5497], ["N", 0.3333, 0.6667, 0.5497], ["N", 0.3333, 0.1667, 0.5497], ["N", 0.5, 0.5, 0.5497], ["N", 0.6667, 0.8333, 0.5497], ["N", 0.5, 0.0, 0.5497], ["N", 0.6667, 0.3333, 0.5497], ["N", 0.8333, 0.6667, 0.5497], ["N", 0.8333, 0.1667, 0.5497], ["Ga", 0.0, 0.5, 0.5063], ["Ga", 0.1667, 0.8333, 0.5063], ["Ga", 0.0, 0.0, 0.5063], ["Ga", 0.1667, 0.3333, 0.5063], ["Ga", 0.3333, 0.6667, 0.5063], ["Ga", 0.3333, 0.1667, 0.5063], ["Ga", 0.5, 0.5, 0.5063], ["Ga", 0.6667, 0.8333, 0.5063], ["Ga", 0.5, 0.0, 0.5063], ["Ga", 0.6667, 0.3333, 0.5063], ["Ga", 0.8333, 0.6667, 0.5063], ["Ga", 0.8333, 0.1667, 0.5063], ["N", 0.1667, 0.6667, 0.4922], ["N", 0.3333, 1.0, 0.4922], ["N", 0.1667, 0.1667, 0.4922], ["N", 0.3333, 0.5, 0.4922], ["N", 0.5, 0.8333, 0.4922], ["N", 0.5, 0.3333, 0.4922], ["N", 0.6667, 0.6667, 0.4922], ["N", 0.8333, 1.0, 0.4922], ["N", 0.6667, 0.1667, 0.4922], ["N", 0.8333, 0.5, 0.4922], ["N", 0.0, 0.8333, 0.4922], ["N", 1.0, 0.3333, 0.4922], ["Ga", 0.1667, 0.6667, 0.4488], ["Ga", 0.3333, 1.0, 0.4488], ["Ga", 0.1667, 0.1667, 0.4488], ["Ga", 0.3333, 0.5, 0.4488], ["Ga", 0.5, 0.8333, 0.4488], ["Ga", 0.5, 0.3333, 0.4488], ["Ga", 0.6667, 0.6667, 0.4488], ["Ga", 0.8333, 1.0, 0.4488], ["Ga", 0.6667, 0.1667, 0.4488], ["Ga", 0.8333, 0.5, 0.4488], ["Ga", 0.0, 0.8333, 0.4488], ["Ga", 1.0, 0.3333, 0.4488], ["N", 0.0, 0.5, 0.4346], ["N", 0.1667, 0.8333, 0.4346], ["N", 0.0, 0.0, 0.4346], ["N", 0.1667, 0.3333, 0.4346], ["N", 0.3333, 0.6667, 0.4346], ["N", 0.3333, 0.1667, 0.4346], ["N", 0.5, 0.5, 0.4346], ["N", 0.6667, 0.8333, 0.4346], ["N", 0.5, 0.0, 0.4346], ["N", 0.6667, 0.3333, 0.4346], ["N", 0.8333, 0.6667, 0.4346], ["N", 0.8333, 0.1667, 0.4346], ["Ga", 0.0, 0.5, 0.3913], ["Ga", 0.1667, 0.8333, 0.3913], ["Ga", 0.0, 0.0, 0.3913], ["Ga", 0.1667, 0.3333, 0.3913], ["Ga", 0.3333, 0.6667, 0.3913], ["Ga", 0.3333, 0.1667, 0.3913], ["Ga", 0.5, 0.5, 0.3913], ["Ga", 0.6667, 0.8333, 0.3913], ["Ga", 0.5, 0.0, 0.3913], ["Ga", 0.6667, 0.3333, 0.3913], ["Ga", 0.8333, 0.6667, 0.3913], ["Ga", 0.8333, 0.1667, 0.3913], ["N", 0.1667, 0.6667, 0.3771], ["N", 0.3333, 1.0, 0.3771], ["N", 0.1667, 0.1667, 0.3771], ["N", 0.3333, 0.5, 0.3771], ["N", 0.5, 0.8333, 0.3771], ["N", 0.5, 0.3333, 0.3771], ["N", 0.6667, 0.6667, 0.3771], ["N", 0.8333, 1.0, 0.3771], ["N", 0.6667, 0.1667, 0.3771], ["N", 0.8333, 0.5, 0.3771], ["N", 0.0, 0.8333, 0.3771], ["N", 1.0, 0.3333, 0.3771], ["H", 0.3333, 1.0, 0.3545], ["H", 0.1667, 0.1667, 0.3545], ["H", 0.3333, 0.5, 0.3545], ["H", 0.5, 0.8333, 0.3545], ["H", 0.6667, 0.6667, 0.3545], ["H", 0.6667, 0.1667, 0.3545], ["H", 0.8333, 0.5, 0.3545], ["H", 0.0, 0.8333, 0.3545], ["H", 1.0, 0.3333, 0.3545], ["Ga", 0.0037, 0.5018, 0.0016], ["Ga", 0.1614, 0.8284, 0.9998], ["Ga", 0.0009, 0.0053, 0.9999], ["Ga", 0.1687, 0.3361, 0.0007], ["Ga", 0.3393, 0.6716, 0.0005], ["Ga", 0.3314, 0.1638, 0.9983], ["Ga", 0.5002, 0.4993, 0.9995], ["Ga", 0.6705, 0.8314, 0.0022], ["Ga", 0.498, 0.9992, 0.9984], ["Ga", 0.6673, 0.3326, 0.0007], ["Ga", 0.8311, 0.663, 0.9993], ["Ga", 0.8312, 0.1651, 0.0004], ["N", 0.169, 0.6658, 0.0147], ["N", 0.3308, 0.9977, 0.0136], ["N", 0.1693, 0.1691, 0.0143], ["N", 0.337, 0.5025, 0.0143], ["N", 0.5046, 0.8376, 0.0146], ["N", 0.4988, 0.3306, 0.0132], ["N", 0.6658, 0.6613, 0.015], ["N", 0.8343, 0.003, 0.015], ["N", 0.6641, 0.1653, 0.0139], ["N", 0.8353, 0.4996, 0.0142], ["N", 0.9951, 0.8329, 0.0135], ["N", 0.999, 0.332, 0.0143], ["Ga", 0.1674, 0.667, 0.0577], ["Ga", 0.3333, 1.0, 0.0568], ["Ga", 0.1674, 0.1668, 0.0572], ["Ga", 0.3344, 0.5006, 0.0574], ["Ga", 0.5006, 0.8344, 0.0575], ["Ga", 0.4992, 0.3326, 0.0569], ["Ga", 0.6665, 0.6655, 0.0577], ["Ga", 0.834, 0.0008, 0.0578], ["Ga", 0.6659, 0.1659, 0.0572], ["Ga", 0.8336, 0.5004, 0.0576], ["Ga", 0.9992, 0.8333, 0.0569], ["Ga", 0.9999, 0.3328, 0.0576], ["N", 0.0, 0.5, 0.0717], ["N", 0.1667, 0.8333, 0.0717], ["N", 0.0, 0.0, 0.0717], ["N", 0.1667, 0.3333, 0.0717], ["N", 0.3333, 0.6667, 0.0717], ["N", 0.3333, 0.1667, 0.0717], ["N", 0.5, 0.5, 0.0717], ["N", 0.6667, 0.8333, 0.0717], ["N", 0.5, 0.0, 0.0717], ["N", 0.6667, 0.3333, 0.0717], ["N", 0.8333, 0.6667, 0.0717], ["N", 0.8333, 0.1667, 0.0717], ["Ga", 0.0, 0.5, 0.115], ["Ga", 0.1667, 0.8333, 0.115], ["Ga", 0.0, 0.0, 0.115], ["Ga", 0.1667, 0.3333, 0.115], ["Ga", 0.3333, 0.6667, 0.115], ["Ga", 0.3333, 0.1667, 0.115], ["Ga", 0.5, 0.5, 0.115], ["Ga", 0.6667, 0.8333, 0.115], ["Ga", 0.5, 0.0, 0.115], ["Ga", 0.6667, 0.3333, 0.115], ["Ga", 0.8333, 0.6667, 0.115], ["Ga", 0.8333, 0.1667, 0.115], ["N", 0.1667, 0.6667, 0.1292], ["N", 0.3333, 1.0, 0.1292], ["N", 0.1667, 0.1667, 0.1292], ["N", 0.3333, 0.5, 0.1292], ["N", 0.5, 0.8333, 0.1292], ["N", 0.5, 0.3333, 0.1292], ["N", 0.6667, 0.6667, 0.1292], ["N", 0.8333, 1.0, 0.1292], ["N", 0.6667, 0.1667, 0.1292], ["N", 0.8333, 0.5, 0.1292], ["N", 0.0, 0.8333, 0.1292], ["N", 1.0, 0.3333, 0.1292], ["Ga", 0.1667, 0.6667, 0.1726], ["Ga", 0.3333, 1.0, 0.1726], ["Ga", 0.1667, 0.1667, 0.1726], ["Ga", 0.3333, 0.5, 0.1726], ["Ga", 0.5, 0.8333, 0.1726], ["Ga", 0.5, 0.3333, 0.1726], ["Ga", 0.6667, 0.6667, 0.1726], ["Ga", 0.8333, 1.0, 0.1726], ["Ga", 0.6667, 0.1667, 0.1726], ["Ga", 0.8333, 0.5, 0.1726], ["Ga", 0.0, 0.8333, 0.1726], ["Ga", 1.0, 0.3333, 0.1726], ["N", 0.0, 0.5, 0.1867], ["N", 0.1667, 0.8333, 0.1867], ["N", 0.0, 0.0, 0.1867], ["N", 0.1667, 0.3333, 0.1867], ["N", 0.3333, 0.6667, 0.1867], ["N", 0.3333, 0.1667, 0.1867], ["N", 0.5, 0.5, 0.1867], ["N", 0.6667, 0.8333, 0.1867], ["N", 0.5, 0.0, 0.1867], ["N", 0.6667, 0.3333, 0.1867], ["N", 0.8333, 0.6667, 0.1867], ["N", 0.8333, 0.1667, 0.1867], ["Ga", 0.0, 0.5, 0.2301], ["Ga", 0.1667, 0.8333, 0.2301], ["Ga", 0.0, 0.0, 0.2301], ["Ga", 0.1667, 0.3333, 0.2301], ["Ga", 0.3333, 0.6667, 0.2301], ["Ga", 0.3333, 0.1667, 0.2301], ["Ga", 0.5, 0.5, 0.2301], ["Ga", 0.6667, 0.8333, 0.2301], ["Ga", 0.5, 0.0, 0.2301], ["Ga", 0.6667, 0.3333, 0.2301], ["Ga", 0.8333, 0.6667, 0.2301], ["Ga", 0.8333, 0.1667, 0.2301], ["N", 0.1667, 0.6667, 0.2442], ["N", 0.3333, 1.0, 0.2442], ["N", 0.1667, 0.1667, 0.2442], ["N", 0.3333, 0.5, 0.2442], ["N", 0.5, 0.8333, 0.2442], ["N", 0.5, 0.3333, 0.2442], ["N", 0.6667, 0.6667, 0.2442], ["N", 0.8333, 1.0, 0.2442], ["N", 0.6667, 0.1667, 0.2442], ["N", 0.8333, 0.5, 0.2442], ["N", 0.0, 0.8333, 0.2442], ["N", 1.0, 0.3333, 0.2442], ["H", 0.3333, 1.0, 0.2668], ["H", 0.1667, 0.1667, 0.2668], ["H", 0.3333, 0.5, 0.2668], ["H", 0.5, 0.8333, 0.2668], ["H", 0.6667, 0.6667, 0.2668], ["H", 0.6667, 0.1667, 0.2668], ["H", 0.8333, 0.5, 0.2668], ["H", 0.0, 0.8333, 0.2668], ["H", 1.0, 0.3333, 0.2668], ["O", 0.1111, 0.9771, 0.9094], ["O", 0.8147, 0.0557, 0.8125], ["O", 0.6623, 0.3519, 0.6604], ["O", 0.1871, 0.6348, 0.8864], ["O", 0.6134, 0.2912, 0.835], ["O", 0.7778, 0.5206, 0.7952], ["O", 0.1426, 0.8062, 0.9601], ["O", 0.3106, 0.5432, 0.846], ["Sm", 0.1138, 0.9498, 0.8626], ["Sm", 0.5651, 0.1366, 0.7487], ["O", 0.3228, 0.8264, 0.8341], ["Sm", 0.2698, 0.7369, 0.7486], ["O", 0.4755, 0.2424, 0.7844], ["O", 0.9886, 0.342, 0.9098], ["O", 0.4677, 0.5179, 0.6604], ["Sm", 0.3, 0.526, 0.6876], ["Sm", 0.4538, 0.5093, 0.8797], ["O", 0.9561, 0.7609, 0.7129], ["Sm", 0.2209, 0.5287, 0.9314], ["O", 0.9334, 0.4611, 0.8416], ["O", 0.9712, 0.7327, 0.848], ["Nb", 0.5939, 0.4241, 0.8069], ["O", 0.3507, 0.2061, 0.6629], ["O", 0.7525, 0.9199, 0.9077], ["Sm", 0.3222, 0.0346, 0.6893], ["Sm", 0.7658, 0.2555, 0.6817], ["O", 0.4264, 0.7133, 0.7196], ["Sm", 0.3348, 0.2665, 0.7502], ["O", 0.3854, 0.4383, 0.7221], ["Nb", 0.865, 0.3444, 0.9373], ["Sm", 0.8136, 0.049, 0.7534], ["O", 0.8173, 0.261, 0.7686], ["Sm", 0.0138, 0.6428, 0.8084], ["O", 0.9984, 0.2629, 0.7269], ["O", 0.6608, 0.8446, 0.7672], ["Sm", 0.2902, 0.9585, 0.9347], ["O", 0.8077, 0.6389, 0.958], ["Sm", 0.0935, 0.4172, 0.8666], ["Sm", 0.553, 0.8529, 0.9347], ["O", 0.7678, 0.3919, 0.9054], ["Sm", 0.2526, 0.4703, 0.8007], ["O", 0.6719, 0.6469, 0.7102], ["O", 0.8148, 0.1847, 0.9589], ["Nb", 0.3681, 0.7628, 0.8702], ["O", 0.427, 0.9172, 0.8964], ["Sm", 0.1719, 0.1907, 0.9324], ["Sm", 0.7971, 0.249, 0.8196], ["Nb", 0.0367, 0.1171, 0.8115], ["O", 0.3793, 0.6755, 0.7804], ["O", 0.0462, 0.2954, 0.8251], ["Sm", 0.5412, 0.8817, 0.6883], ["O", 0.4327, 0.6702, 0.9028], ["O", 0.8771, 0.951, 0.7167], ["O", 0.6879, 0.829, 0.6642], ["O", 0.3565, 0.7095, 0.6617], ["O", 0.0056, 0.491, 0.959], ["O", 0.0804, 0.5117, 0.778], ["Sm", 0.8648, 0.8435, 0.934], ["O", 0.3631, 0.6861, 0.9604], ["O", 0.8418, 0.6675, 0.6611], ["O", 0.1292, 0.7998, 0.7742], ["O", 0.1267, 0.5647, 0.7188], ["Sm", 0.5391, 0.4108, 0.6875], ["Sm", 0.7675, 0.9854, 0.864], ["O", 0.5461, 0.0396, 0.7934], ["Sm", 0.536, 0.6427, 0.7473], ["O", 0.3517, 0.0798, 0.8625], ["O", 0.4881, 0.24, 0.7204], ["O", 0.3798, 0.9465, 0.729], ["Sm", 0.0359, 0.1449, 0.6874], ["Nb", 0.6522, 0.4791, 0.9345], ["O", 0.6024, 0.5195, 0.8425], ["O", 0.2426, 0.375, 0.8981], ["O", 0.4785, 0.4823, 0.7857], ["Nb", 0.9714, 0.4022, 0.7431], ["O", 0.5135, 0.0364, 0.6641], ["Sm", 0.0144, 0.637, 0.6852], ["O", 0.4869, 0.9911, 0.9575], ["O", 0.3159, 0.1479, 0.9571], ["O", 0.0002, 0.0296, 0.9598], ["O", 0.8469, 0.4217, 0.7188], ["O", 0.1742, 0.8363, 0.6645], ["Sm", 0.3756, 0.0542, 0.8163], ["O", 0.8569, 0.1465, 0.6614], ["O", 0.1845, 0.0906, 0.7216], ["O", 0.1871, 0.2603, 0.7851], ["Sm", 0.5457, 0.8527, 0.8049], ["O", 0.7251, 0.6249, 0.9034], ["O", 0.1606, 0.3358, 0.6628], ["Sm", 0.044, 0.9096, 0.7473], ["O", 0.6819, 0.0786, 0.7182], ["O", 0.1674, 0.0452, 0.8161], ["Nb", 0.8207, 0.7933, 0.6884], ["O", 0.9585, 0.4538, 0.66], ["O", 0.1811, 0.3546, 0.9604], ["Sm", 0.8015, 0.5418, 0.8665], ["O", 0.516, 0.3594, 0.903], ["O", 0.9804, 0.9597, 0.6621], ["O", 0.6929, 0.3531, 0.9588], ["O", 0.9649, 0.0057, 0.7771], ["O", 0.989, 0.0476, 0.853], ["O", 0.7193, 0.1498, 0.8639], ["Sm", 0.5591, 0.193, 0.8811], ["O", 0.5549, 0.8111, 0.8521], ["O", 0.6916, 0.8234, 0.9626], ["O", 0.5176, 0.4841, 0.9578]]}, "structure_after_r2scan": {"lattice_angstrom": [[9.567, 5.524, 0.0], [-9.567, 5.524, 0.0], [0.0, 0.0, 45.154]], "sites_fractional": [["Ga", 0.9933, 0.4901, 0.6191], ["Ga", 0.1732, 0.8392, 0.6223], ["Ga", 0.9981, 0.9923, 0.6187], ["Ga", 0.1668, 0.3395, 0.6194], ["Ga", 0.3379, 0.6754, 0.6211], ["Ga", 0.3275, 0.1731, 0.6216], ["Ga", 0.495, 0.5021, 0.621], ["Ga", 0.6731, 0.8316, 0.6201], ["Ga", 0.5055, 0.0093, 0.6218], ["Ga", 0.6625, 0.3361, 0.6194], ["Ga", 0.833, 0.6632, 0.6203], ["Ga", 0.8408, 0.1617, 0.6195], ["N", 0.1648, 0.6664, 0.6082], ["N", 0.337, 0.007, 0.6078], ["N", 0.1601, 0.1665, 0.6064], ["N", 0.3333, 0.5068, 0.6061], ["N", 0.5082, 0.8418, 0.6076], ["N", 0.4946, 0.3352, 0.6065], ["N", 0.6672, 0.6638, 0.6067], ["N", 0.8346, 0.9946, 0.6051], ["N", 0.6736, 0.1714, 0.6073], ["N", 0.831, 0.4994, 0.6057], ["N", 0.0025, 0.8282, 0.6065], ["N", 0.9992, 0.3306, 0.6047], ["Ga", 0.1665, 0.6668, 0.5645], ["Ga", 0.3339, 0.0012, 0.5644], ["Ga", 0.166, 0.1669, 0.5636], ["Ga", 0.3335, 0.5011, 0.5635], ["Ga", 0.5014, 0.8349, 0.5642], ["Ga", 0.4988, 0.3336, 0.5637], ["Ga", 0.6667, 0.666, 0.5637], ["Ga", 0.8334, 0.9994, 0.5628], ["Ga", 0.6677, 0.1672, 0.5641], ["Ga", 0.833, 0.5001, 0.5632], ["Ga", 0.0005, 0.8321, 0.5636], ["Ga", 1.0, 0.3329, 0.5627], ["N", 0.0, 0.5, 0.5497], ["N", 0.1667, 0.8333, 0.5497], ["N", 0.0, 0.0, 0.5497], ["N", 0.1667, 0.3333, 0.5497], ["N", 0.3333, 0.6667, 0.5497], ["N", 0.3333, 0.1667, 0.5497], ["N", 0.5, 0.5, 0.5497], ["N", 0.6667, 0.8333, 0.5497], ["N", 0.5, 0.0, 0.5497], ["N", 0.6667, 0.3333, 0.5497], ["N", 0.8333, 0.6667, 0.5497], ["N", 0.8333, 0.1667, 0.5497], ["Ga", 0.0, 0.5, 0.5063], ["Ga", 0.1667, 0.8333, 0.5063], ["Ga", 0.0, 0.0, 0.5063], ["Ga", 0.1667, 0.3333, 0.5063], ["Ga", 0.3333, 0.6667, 0.5063], ["Ga", 0.3333, 0.1667, 0.5063], ["Ga", 0.5, 0.5, 0.5063], ["Ga", 0.6667, 0.8333, 0.5063], ["Ga", 0.5, 0.0, 0.5063], ["Ga", 0.6667, 0.3333, 0.5063], ["Ga", 0.8333, 0.6667, 0.5063], ["Ga", 0.8333, 0.1667, 0.5063], ["N", 0.1667, 0.6667, 0.4922], ["N", 0.3333, 1.0, 0.4922], ["N", 0.1667, 0.1667, 0.4922], ["N", 0.3333, 0.5, 0.4922], ["N", 0.5, 0.8333, 0.4922], ["N", 0.5, 0.3333, 0.4922], ["N", 0.6667, 0.6667, 0.4922], ["N", 0.8333, 1.0, 0.4922], ["N", 0.6667, 0.1667, 0.4922], ["N", 0.8333, 0.5, 0.4922], ["N", 0.0, 0.8333, 0.4922], ["N", 1.0, 0.3333, 0.4922], ["Ga", 0.1667, 0.6667, 0.4488], ["Ga", 0.3333, 1.0, 0.4488], ["Ga", 0.1667, 0.1667, 0.4488], ["Ga", 0.3333, 0.5, 0.4488], ["Ga", 0.5, 0.8333, 0.4488], ["Ga", 0.5, 0.3333, 0.4488], ["Ga", 0.6667, 0.6667, 0.4488], ["Ga", 0.8333, 1.0, 0.4488], ["Ga", 0.6667, 0.1667, 0.4488], ["Ga", 0.8333, 0.5, 0.4488], ["Ga", 0.0, 0.8333, 0.4488], ["Ga", 1.0, 0.3333, 0.4488], ["N", 0.0, 0.5, 0.4346], ["N", 0.1667, 0.8333, 0.4346], ["N", 0.0, 0.0, 0.4346], ["N", 0.1667, 0.3333, 0.4346], ["N", 0.3333, 0.6667, 0.4346], ["N", 0.3333, 0.1667, 0.4346], ["N", 0.5, 0.5, 0.4346], ["N", 0.6667, 0.8333, 0.4346], ["N", 0.5, 0.0, 0.4346], ["N", 0.6667, 0.3333, 0.4346], ["N", 0.8333, 0.6667, 0.4346], ["N", 0.8333, 0.1667, 0.4346], ["Ga", 0.0, 0.5, 0.3913], ["Ga", 0.1667, 0.8333, 0.3913], ["Ga", 0.0, 0.0, 0.3913], ["Ga", 0.1667, 0.3333, 0.3913], ["Ga", 0.3333, 0.6667, 0.3913], ["Ga", 0.3333, 0.1667, 0.3913], ["Ga", 0.5, 0.5, 0.3913], ["Ga", 0.6667, 0.8333, 0.3913], ["Ga", 0.5, 0.0, 0.3913], ["Ga", 0.6667, 0.3333, 0.3913], ["Ga", 0.8333, 0.6667, 0.3913], ["Ga", 0.8333, 0.1667, 0.3913], ["N", 0.1667, 0.6667, 0.3771], ["N", 0.3333, 1.0, 0.3771], ["N", 0.1667, 0.1667, 0.3771], ["N", 0.3333, 0.5, 0.3771], ["N", 0.5, 0.8333, 0.3771], ["N", 0.5, 0.3333, 0.3771], ["N", 0.6667, 0.6667, 0.3771], ["N", 0.8333, 1.0, 0.3771], ["N", 0.6667, 0.1667, 0.3771], ["N", 0.8333, 0.5, 0.3771], ["N", 0.0, 0.8333, 0.3771], ["N", 1.0, 0.3333, 0.3771], ["H", 0.3333, 1.0, 0.3545], ["H", 0.1667, 0.1667, 0.3545], ["H", 0.3333, 0.5, 0.3545], ["H", 0.5, 0.8333, 0.3545], ["H", 0.6667, 0.6667, 0.3545], ["H", 0.6667, 0.1667, 0.3545], ["H", 0.8333, 0.5, 0.3545], ["H", 0.0, 0.8333, 0.3545], ["H", 1.0, 0.3333, 0.3545], ["Ga", 0.0014, 0.4998, 0.0025], ["Ga", 0.1572, 0.8261, 0.0003], ["Ga", 0.0018, 0.0069, 0.001], ["Ga", 0.1686, 0.3364, 0.0016], ["Ga", 0.3401, 0.6735, 0.0017], ["Ga", 0.332, 0.1634, 0.9992], ["Ga", 0.4986, 0.4979, 0.0005], ["Ga", 0.6721, 0.83, 0.0034], ["Ga", 0.4992, 0.0002, 0.9998], ["Ga", 0.6658, 0.3309, 0.0017], ["Ga", 0.8281, 0.6594, 0.0005], ["Ga", 0.8302, 0.164, 0.0011], ["N", 0.1674, 0.6652, 0.0149], ["N", 0.3287, 0.9951, 0.0138], ["N", 0.1709, 0.1703, 0.0149], ["N", 0.3369, 0.5036, 0.0149], ["N", 0.507, 0.8386, 0.0153], ["N", 0.4983, 0.3301, 0.014], ["N", 0.6643, 0.6586, 0.0159], ["N", 0.8348, 0.0032, 0.0156], ["N", 0.6646, 0.1656, 0.0149], ["N", 0.834, 0.4976, 0.0151], ["N", 0.9925, 0.8317, 0.014], ["N", 0.998, 0.3309, 0.0148], ["Ga", 0.1671, 0.667, 0.0579], ["Ga", 0.3328, 0.9995, 0.057], ["Ga", 0.1677, 0.1671, 0.0576], ["Ga", 0.3344, 0.5007, 0.0577], ["Ga", 0.501, 0.8347, 0.0579], ["Ga", 0.4992, 0.3326, 0.0573], ["Ga", 0.6663, 0.665, 0.0582], ["Ga", 0.834, 0.001, 0.0582], ["Ga", 0.6661, 0.1661, 0.0578], ["Ga", 0.8333, 0.5, 0.058], ["Ga", 0.9987, 0.8332, 0.0572], ["Ga", 0.9996, 0.3326, 0.0578], ["N", 0.0, 0.5, 0.0717], ["N", 0.1667, 0.8333, 0.0717], ["N", 0.0, 0.0, 0.0717], ["N", 0.1667, 0.3333, 0.0717], ["N", 0.3333, 0.6667, 0.0717], ["N", 0.3333, 0.1667, 0.0717], ["N", 0.5, 0.5, 0.0717], ["N", 0.6667, 0.8333, 0.0717], ["N", 0.5, 0.0, 0.0717], ["N", 0.6667, 0.3333, 0.0717], ["N", 0.8333, 0.6667, 0.0717], ["N", 0.8333, 0.1667, 0.0717], ["Ga", 0.0, 0.5, 0.115], ["Ga", 0.1667, 0.8333, 0.115], ["Ga", 0.0, 0.0, 0.115], ["Ga", 0.1667, 0.3333, 0.115], ["Ga", 0.3333, 0.6667, 0.115], ["Ga", 0.3333, 0.1667, 0.115], ["Ga", 0.5, 0.5, 0.115], ["Ga", 0.6667, 0.8333, 0.115], ["Ga", 0.5, 0.0, 0.115], ["Ga", 0.6667, 0.3333, 0.115], ["Ga", 0.8333, 0.6667, 0.115], ["Ga", 0.8333, 0.1667, 0.115], ["N", 0.1667, 0.6667, 0.1292], ["N", 0.3333, 1.0, 0.1292], ["N", 0.1667, 0.1667, 0.1292], ["N", 0.3333, 0.5, 0.1292], ["N", 0.5, 0.8333, 0.1292], ["N", 0.5, 0.3333, 0.1292], ["N", 0.6667, 0.6667, 0.1292], ["N", 0.8333, 1.0, 0.1292], ["N", 0.6667, 0.1667, 0.1292], ["N", 0.8333, 0.5, 0.1292], ["N", 0.0, 0.8333, 0.1292], ["N", 1.0, 0.3333, 0.1292], ["Ga", 0.1667, 0.6667, 0.1726], ["Ga", 0.3333, 1.0, 0.1726], ["Ga", 0.1667, 0.1667, 0.1726], ["Ga", 0.3333, 0.5, 0.1726], ["Ga", 0.5, 0.8333, 0.1726], ["Ga", 0.5, 0.3333, 0.1726], ["Ga", 0.6667, 0.6667, 0.1726], ["Ga", 0.8333, 1.0, 0.1726], ["Ga", 0.6667, 0.1667, 0.1726], ["Ga", 0.8333, 0.5, 0.1726], ["Ga", 0.0, 0.8333, 0.1726], ["Ga", 1.0, 0.3333, 0.1726], ["N", 0.0, 0.5, 0.1867], ["N", 0.1667, 0.8333, 0.1867], ["N", 0.0, 0.0, 0.1867], ["N", 0.1667, 0.3333, 0.1867], ["N", 0.3333, 0.6667, 0.1867], ["N", 0.3333, 0.1667, 0.1867], ["N", 0.5, 0.5, 0.1867], ["N", 0.6667, 0.8333, 0.1867], ["N", 0.5, 0.0, 0.1867], ["N", 0.6667, 0.3333, 0.1867], ["N", 0.8333, 0.6667, 0.1867], ["N", 0.8333, 0.1667, 0.1867], ["Ga", 0.0, 0.5, 0.2301], ["Ga", 0.1667, 0.8333, 0.2301], ["Ga", 0.0, 0.0, 0.2301], ["Ga", 0.1667, 0.3333, 0.2301], ["Ga", 0.3333, 0.6667, 0.2301], ["Ga", 0.3333, 0.1667, 0.2301], ["Ga", 0.5, 0.5, 0.2301], ["Ga", 0.6667, 0.8333, 0.2301], ["Ga", 0.5, 0.0, 0.2301], ["Ga", 0.6667, 0.3333, 0.2301], ["Ga", 0.8333, 0.6667, 0.2301], ["Ga", 0.8333, 0.1667, 0.2301], ["N", 0.1667, 0.6667, 0.2442], ["N", 0.3333, 1.0, 0.2442], ["N", 0.1667, 0.1667, 0.2442], ["N", 0.3333, 0.5, 0.2442], ["N", 0.5, 0.8333, 0.2442], ["N", 0.5, 0.3333, 0.2442], ["N", 0.6667, 0.6667, 0.2442], ["N", 0.8333, 1.0, 0.2442], ["N", 0.6667, 0.1667, 0.2442], ["N", 0.8333, 0.5, 0.2442], ["N", 0.0, 0.8333, 0.2442], ["N", 1.0, 0.3333, 0.2442], ["H", 0.3333, 1.0, 0.2668], ["H", 0.1667, 0.1667, 0.2668], ["H", 0.3333, 0.5, 0.2668], ["H", 0.5, 0.8333, 0.2668], ["H", 0.6667, 0.6667, 0.2668], ["H", 0.6667, 0.1667, 0.2668], ["H", 0.8333, 0.5, 0.2668], ["H", 0.0, 0.8333, 0.2668], ["H", 1.0, 0.3333, 0.2668], ["O", 0.1167, 0.9786, 0.9097], ["O", 0.8222, 0.0581, 0.8123], ["O", 0.6432, 0.3349, 0.6596], ["O", 0.1887, 0.651, 0.8873], ["O", 0.6376, 0.3268, 0.8381], ["O", 0.76, 0.5279, 0.7902], ["O", 0.1249, 0.8019, 0.9606], ["O", 0.3119, 0.5565, 0.848], ["Sm", 0.1195, 0.9605, 0.8619], ["Sm", 0.5812, 0.1571, 0.7502], ["O", 0.349, 0.8327, 0.8341], ["Sm", 0.276, 0.7492, 0.7502], ["O", 0.4814, 0.2495, 0.7864], ["O", 0.9805, 0.3342, 0.9117], ["O", 0.4764, 0.5118, 0.6609], ["Sm", 0.3059, 0.529, 0.6884], ["Sm", 0.4648, 0.5253, 0.8816], ["O", 0.9738, 0.7738, 0.713], ["Sm", 0.2164, 0.5387, 0.9331], ["O", 0.9388, 0.4764, 0.8409], ["O", 0.9597, 0.7427, 0.8472], ["Nb", 0.5884, 0.4282, 0.8081], ["O", 0.2897, 0.1793, 0.661], ["O", 0.7754, 0.9287, 0.9106], ["Sm", 0.3482, 0.058, 0.6886], ["Sm", 0.7718, 0.2555, 0.6809], ["O", 0.4348, 0.7319, 0.7207], ["Sm", 0.3426, 0.2791, 0.7512], ["O", 0.4095, 0.457, 0.7225], ["Nb", 0.8579, 0.3381, 0.9389], ["Sm", 0.8386, 0.0684, 0.7514], ["O", 0.8324, 0.2757, 0.7668], ["Sm", 0.9902, 0.6443, 0.8067], ["O", 0.0014, 0.2835, 0.7205], ["O", 0.6692, 0.87, 0.766], ["Sm", 0.2925, 0.9542, 0.9359], ["O", 0.8009, 0.6235, 0.9597], ["Sm", 0.0901, 0.4202, 0.8679], ["Sm", 0.5701, 0.8665, 0.9366], ["O", 0.7677, 0.3944, 0.9077], ["Sm", 0.2498, 0.4812, 0.801], ["O", 0.6911, 0.6856, 0.7118], ["O", 0.8078, 0.1754, 0.9597], ["Nb", 0.3734, 0.7664, 0.8714], ["O", 0.4372, 0.9306, 0.8959], ["Sm", 0.1803, 0.1996, 0.9323], ["Sm", 0.7985, 0.2547, 0.8191], ["Nb", 0.0357, 0.126, 0.8097], ["O", 0.3921, 0.6927, 0.7818], ["O", 0.0441, 0.3052, 0.8244], ["Sm", 0.5674, 0.8842, 0.6862], ["O", 0.4316, 0.6812, 0.9055], ["O", 0.898, 0.9709, 0.7138], ["O", 0.7031, 0.8239, 0.6612], ["O", 0.365, 0.7132, 0.661], ["O", 0.9962, 0.4874, 0.9603], ["O", 0.0851, 0.5325, 0.7754], ["Sm", 0.8843, 0.8389, 0.9361], ["O", 0.3644, 0.7013, 0.962], ["O", 0.8335, 0.6551, 0.6626], ["O", 0.1598, 0.832, 0.7835], ["O", 0.1366, 0.5766, 0.7177], ["Sm", 0.5978, 0.4624, 0.6909], ["Sm", 0.7827, 0.9925, 0.8666], ["O", 0.5712, 0.0661, 0.7969], ["Sm", 0.5472, 0.6574, 0.7504], ["O", 0.3542, 0.0794, 0.8569], ["O", 0.5083, 0.2617, 0.7191], ["O", 0.3503, 0.978, 0.7392], ["Sm", 0.072, 0.1577, 0.6833], ["Nb", 0.6446, 0.4713, 0.9363], ["O", 0.6049, 0.5392, 0.8416], ["O", 0.245, 0.3871, 0.8991], ["O", 0.4601, 0.4766, 0.7878], ["Nb", 0.9778, 0.417, 0.7405], ["O", 0.5234, 0.0373, 0.6631], ["Sm", 0.0326, 0.6483, 0.6829], ["O", 0.4949, 0.001, 0.9592], ["O", 0.3224, 0.1498, 0.9582], ["O", 0.0081, 0.0358, 0.9613], ["O", 0.8491, 0.439, 0.7184], ["O", 0.1904, 0.8517, 0.6632], ["Sm", 0.3522, 0.0222, 0.8098], ["O", 0.8566, 0.1377, 0.6595], ["O", 0.1957, 0.1137, 0.72], ["O", 0.152, 0.2651, 0.7783], ["Sm", 0.5671, 0.8702, 0.8081], ["O", 0.7109, 0.6197, 0.9057], ["O", 0.1606, 0.3578, 0.6594], ["Sm", 0.0797, 0.929, 0.748], ["O", 0.6784, 0.0784, 0.7179], ["O", 0.1806, 0.0815, 0.8136], ["Nb", 0.8453, 0.8136, 0.6876], ["O", 0.9537, 0.4531, 0.6585], ["O", 0.1816, 0.36, 0.9618], ["Sm", 0.794, 0.5401, 0.8676], ["O", 0.5101, 0.3541, 0.9042], ["O", 0.9831, 0.9531, 0.6594], ["O", 0.683, 0.342, 0.9601], ["O", 0.962, 0.9875, 0.7783], ["O", 0.0084, 0.0763, 0.853], ["O", 0.7287, 0.1569, 0.8646], ["Sm", 0.552, 0.1846, 0.8812], ["O", 0.5649, 0.807, 0.8562], ["O", 0.7008, 0.8183, 0.9644], ["O", 0.5098, 0.4796, 0.9589]]}, "definitions": "The barrier for holes is the channel's valence edge less the insulator's, and that for electrons is the insulator's conduction edge less the channel's. By our own rule, the glass's valence edge passes over one filled level for every 20 anions, which in oxides usually puts it 0.2 to 0.7 eV under the highest, and with nitrogen can put it further. Its conduction edge passes over up to as many empty levels that are spread over fewer than ten atoms.", "run_times": ["r²SCAN and HSE06 on the channel's crystal in our DFT code (4 atoms): 11 s on 16 vCPUs (Intel Xeon).", "melt, quench and vibrations of the glass with PET-MAD, 6 runs (97 atoms): 1,228 to 1,365 s each on 4 vCPUs (AMD EPYC).", "r²SCAN relaxation of the glass in our DFT code, 6 runs (97 atoms): 435 to 869 s each on 16 vCPUs (Intel Xeon).", "levels of the glass in our DFT code, once with HSE06 and twice with dielectric-dependent PBE0, 6 runs (97 atoms): 341 to 503 s each on 16 vCPUs (Intel Xeon).", "melt and quench of the insulator on the channel with PET-MAD, 10 runs (274 atoms): 863 to 1,478 s each on 16 vCPUs (AMD EPYC).", "r²SCAN relaxation of the stack in our DFT code, 10 runs (364 atoms): 474 to 1,004 s each on 16 vCPUs (Intel Xeon)."]}